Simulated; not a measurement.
{"formula": "BaMgAs2", "space_group": "I4/mmm", "property": "relaxed structure and formation energy", "method": {"name": "r²SCAN+rVV10", "program": "dft"}, "notes": ["A learned potential took the relaxation's first steps, and DFT finished it. No distortion of lower symmetry was looked for, except any that an order of spins or orbitals brings, so the crystal may be unstable against one.", "The hull is built from a list of measured and predicted phases of these elements, in the same method. Most of those were relaxed by a learned potential and then loosely by DFT, which in a few left the potential's cell as it was.", "The states at the Fermi level are averaged over about 0.1 eV.", "A label such as As1 counts that element's sites, in the structure's order.", "The formation energy is relative to bcc Ba, hcp Mg and grey As."], "values": {"formation_energy_eV_per_atom": -1.004, "energy_above_hull_meV_per_atom": 90, "cohesive_energy_eV_per_atom": 3.54, "band_gap_eV": 0.0, "states_at_fermi_level_per_eV_per_atom": 0.2, "unenhanced_sommerfeld_coefficient_mJ_per_K2_per_mol_of_atoms": 0.48, "density_g_per_cm3": 4.86, "volume_Å3_per_atom": 26.61, "magnetic_order": "none", "dimensions_of_bonding": 3, "is_polar": false, "nearest_neighbours_Å": {"Mg–As": 2.65, "As–As": 2.99, "Ba–As": 3.36}, "neighbours": {"Ba": "8 As (4 at 3.36 and 4 at 3.47 Å)", "Mg": "4 As at 2.65 Å [MgAs₄ tetrahedron]", "As1": "4 As at 2.99 Å and 4 Ba at 3.36 Å", "As2": "4 Mg at 2.65 Å and 4 Ba at 3.47 Å"}, "shortest_distances_of_other_pairs_Å": {"Mg–Mg": 2.99, "Ba–Mg": 3.96}, "lowest_mixture_of_other_formulas": [{"formula": "BaMg2As2", "space_group": "P-3m1", "share_of_atoms": 0.625, "formation_energy_eV_per_atom": -1.154, "structure_is_from": "the Materials Project"}, {"formula": "BaAs2", "space_group": "Pc", "share_of_atoms": 0.375, "formation_energy_eV_per_atom": -0.992, "structure_is_from": "the Materials Project"}], "energy_above_that_mixture_meV_per_atom": 90}, "structure": {"cell": {"a": 4.23, "c": 23.799}, "sites": [["Ba", "4e", 0, 0, 0.1094], ["Mg", "4d", 0, 0.5, 0.25], ["As", "4c", 0, 0.5, 0], ["As", "4e", 0, 0, 0.317]], "relaxed_in": "r²SCAN+rVV10", "before_relaxation": {"source": "a calculated one from the Open Quantum Materials Database", "space_group": "I4/mmm", "cell": {"a": 4.268, "c": 24.028}, "sites": [["Ba", "4e", 0, 0, 0.1096], ["Mg", "4d", 0, 0.5, 0.25], ["As", "4c", 0, 0.5, 0], ["As", "4e", 0, 0, 0.3172]]}}, "notes_on_the_results": {"notes": ["Through its 8 As, Ba shares faces with 5 Ba, edges with 4 Mg, and corners with 8 Ba and 8 Mg. Through its 4 As, Mg shares edges with 4 Ba and 4 Mg, and corners with 8 Ba and 4 Mg (Mg–As–Mg 106°).", "Another structure of this formula, one from Alexandria in space group Fmm2, lies 46 meV per atom below the crystal. That structure has a formation energy of −1.050 eV per atom and 27.0 Å³ per atom, and is listed with 8 atoms in its primitive cell. On its own mesh of k-points, that structure's gap is 0.2 eV in r²SCAN+rVV10 (a full calculation, which looks between those k-points, may find it up to 1 eV narrower, or closed).", "No moments survive from a start with parallel spins.", "It has no gap, as the valence and conduction bands overlap, by at least 0.23 eV."], "on_the_method": {"known_error": "On compounds with a large volume per atom in our tests, it missed measured formation enthalpies by 0.06 eV per atom and volumes by 1.7% on average. Its competing phases and elements may have used any of our builds. Put on one zero, their energies agreed within 0.13 meV per atom in nine of ten, but about one magnetic run in fifty ended in another state."}}, "run_times": {"relaxation_and_ground_state": ["The learned potential PET-MAD, first guess at the structure, which DFT may not use (8 atoms): 11 s on 4 vCPUs (AMD EPYC).", "r²SCAN+rVV10 single point, 4 runs (8 atoms): from 10 s (144 k-points, light settings) to 31 s (576 k-points) on 4 vCPUs (Intel Xeon), summing to 73 s.", "r²SCAN+rVV10 relaxation (8 atoms, 243 k-points, 5 steps): 15 s on 16 vCPUs (Intel Xeon).", "r²SCAN+rVV10 single point with band energies, 2 runs (8 atoms, 243 k-points): 6 s (bands at 313 k-points) and 7 s (bands at 106 k-points) on 16 vCPUs (AMD EPYC).", "r²SCAN+rVV10 single point with band energies, 2 runs (8 atoms, 243 k-points): 21 s (bands at 43 k-points) and 22 s (bands at 40 k-points) on 4 vCPUs (Intel Xeon).", "Together these used 16 vCPU-minutes."]}}